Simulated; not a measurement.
{"formula": "GaAl3P4", "space_group": "P-43m", "property": "Pockels effect", "method": {"name": "r²SCAN perturbation theory for χ⁽²⁾, the Raman tensors, the Born charges and the vibrations at Γ, in a clamped cell at 0 K and at low optical frequency", "program": "The DFT code, with our own scripts for combining those by Veithen, Gonze and Ghosez's formula", "known_error": "In our tests on ten bulk crystals with gaps over 1.5 eV in r²SCAN, a main entry was typically 16% from the measured one and 0.6 to 1.3 times it, but three or four times off against films of AlN and GaN, and other entries were rougher."}, "notes": ["r is in Voigt's notation, with x, y and z along a, b and c. Symmetry gives the entries that aren't listed, and all change sign in the inverted crystal.", "Each largest value is over all polarisations of the light and directions of the field. The field's sense, which isn't given, is the one that makes r positive, and its parts' signs follow that.", "A field E changes the refractive index n by −n³rE/2.", "A direction in square brackets is a lattice vector's.", "The remaining notes are on the crystal's structure and ground state.", "The gap in r²SCAN is typically 20 to 30% too narrow, by our tests."], "structure": {"cell": {"a": 5.474}, "sites": [["Ga", "1a", 0, 0, 0], ["Al", "3c", 0, 0.5, 0.5], ["P", "4e", 0.2502, 0.2502, 0.2502]], "relaxed_in": "r²SCAN", "starting_structure": "an ordered model of a disordered alloy, made by putting other elements into a structure from the Materials Project or the Crystallography Open Database and relaxing it with the learned potential PET-OMat"}, "values": {"largest_r_pm_per_V": 1.1, "largest_n3r_pm_per_V": 24.1, "largest_n3r_over_the_permittivity_along_the_field_pm_per_V": 2.41, "of_the_largest_r": {"light_polarised": "along [111]", "field": "along [111]", "electrons_part_pm_per_V": 1.68, "ions_part_pm_per_V": -0.58, "clamped_permittivity_along_the_field": 9.99, "vibrations_that_give_most": [{"frequency_cm-1": 439, "part_pm_per_V": -0.38, "kinetic_energy": "55% on Al and 45% on P"}, {"frequency_cm-1": 323, "part_pm_per_V": -0.21, "kinetic_energy": "55% on P, 32% on Ga and 13% on Al"}]}, "r_pm_per_V": {"r41": -0.95}, "electrons_parts_pm_per_V": {"r41": -1.45}, "ions_parts_pm_per_V": {"r41": 0.5}, "refractive_index": 2.799}, "ground_state": {"method": "r²SCAN", "program": "dft", "energy_above_hull_meV_per_atom": 3, "magnetic_order": "none"}, "notes_on_the_results": {"notes": ["The electrons' response keeps r²SCAN's own gap, which is about 2.0 eV on its k-mesh, though a mesh can miss the band edges. The cell is clamped, as above its acoustic resonances, so the part that a piezoelectric strain adds is left out.", "The product n³r is largest for about the same light and field as r.", "The ratio of n³r to the clamped permittivity along the field is largest for about the same light and field as r."]}, "run_times": {"this_property": ["r²SCAN DFPT Raman tensors and χ⁽²⁾ with their ground state (8 atoms, 5×5×5 k-mesh, 6×6×6 k-mesh for the density and further k-points of its own for the field's response): 23 s on 16 vCPUs (AMD EPYC).", "r²SCAN DFPT Γ-point phonons, permittivity and Born charges with their ground state (8 atoms, 5×5×5 k-mesh, 5×5×5 k-mesh for the density and further k-points of its own for the field's response): 39 s on 4 vCPUs (Intel Xeon 6975P-C).", "Together these used 8.7 vCPU-minutes."]}}